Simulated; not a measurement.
{"film": "amorphous In–Ga oxide (In:Ga = 1:5)", "defect": "none", "method": "Plane-wave PAW DFT in VASP 6.6.1, with the potentials In_d, Ga_d_GW, Zn, O and H, at 450 eV, in a periodic amorphous cell of about 72 metal atoms, made self-consistent at the one k-point (¼, ¼, ¼). Each run begins with a rough one in PBEsol, which in a charged cell gives a BRMIX warning, as it starts from neutral atoms. Every run is a single point at a structure that r²SCAN relaxed in our DFT code, in a cell that a learned potential had quenched. The O K edge is the absorption of X-rays by one O's 1s electron, in the dipole approximation, as the mean of three polarisations. The cell is made self-consistent, without spin, with a whole 1s electron or half of one taken from that O and from the cell, in the meta-GGA r²SCAN or LAK. With that density held, the empty levels are found at four special k-points. A line's energy is its level, plus the cost in total energy of the whole hole in the same functional, plus one constant for each method, which puts crystalline ZnO's highest peak at 537.6 eV, the median of seven published spectra, which span 1.1 eV. Lines are Gaussians, 1 eV wide at half height, and there are no vibrations or excitations of a second electron. Everything is for 528 to 548 eV. The edge is where the cross-section first reaches 0.25 Mb, the mean energy is weighted by it, and a peak is a maximum that stands out by 3% of the highest. An initial-state shift is the depth of r²SCAN's 1s level with no hole, less the mean in the perfect cell. The O were drawn at random. In, Ga and Zn count as bonded to O within 2.65, 2.35 and 2.5 Å, and to H within 2.45, 2.2 and 2.25, and H to O within 1.3.", "film's_making": "The film is modelled by 8 cubic, periodic and stoichiometric cells of 180 atoms, with no surface and no hydrogen of their own. A learned potential cooled each from a melt, at 10 K/ps from 1,900 to 700 K, at no pressure. r²SCAN relaxed the cells to zero pressure, though a cube keeps a shear stress of about 1 GPa, and aged them: it put a vacancy (neutral, and +2) or a proton at each O, or a hydride beside each metal atom, relaxed, undid that and relaxed again, and kept any form that was over 0.04 eV lower with no O–O or metal–metal bond. A wider search can still find lower ones. A sputtered or ALD film isn't made so, and its structure may differ.", "known_errors": "At three sites in r²SCAN with a whole hole, a 3×3×3 mesh in place of the four k-points changed the cross-section by 1% on average, and moved the edge and peaks by at most 0.1 eV, though a faint peak can come or go. No larger cell was tried, and no second code has repeated a spectrum.", "lab_check": "Six measured peaks of crystalline β-Ga₂O₃, In₂O₃ and Mg(OH)₂ were compared with our nearest ones. On the scale that we had fixed beforehand, from the highest peaks of ZnO and MgO, r²SCAN's with a whole hole were 1.0 eV off on average, or 30% of the peaks' spacing, which misses our bar of 15%. That matched different peaks of MgO, so after seeing the spectra we set the scale here on ZnO alone. On it the miss is 0.5 eV (15%) with a whole hole in either functional, which is no fresh test. Half a hole does as well on the oxides, but gives no separate first peak in the hydroxide. The heights weren't checked, and we found no measured spectrum of a film like these or of a defect.", "series": "O K edges: perfect cells of amorphous In–Ga oxide (In:Ga = 1:5)", "cell": {"name": "cell 3", "atoms": "In12 Ga60 O108", "side_Å": 13.06, "film's_density_g/cm³": 5.5}, "atoms": [{"O": "atom 167", "neighbours_(and_how_many_O_each_metal_has)": "Ga at 1.85 Å (4 O), Ga at 1.87 Å (5 O), Ga at 1.93 Å (5 O)", "initial-state_shift_in_r²SCAN_eV": -0.02, "cross-section_in_Mb_at_every_0.5_eV_from_528_eV": {"r²SCAN, whole hole": "0.00 0.00 0.00 0.00 0.00 0.00 0.00 0.01 0.03 0.09 0.22 0.54 0.87 0.95 0.94 0.90 0.75 0.77 0.98 1.15 1.12 1.03 1.00 0.99 0.81 0.63 0.54 0.48 0.47 0.45 0.39 0.32 0.30 0.31 0.33 0.33 0.31 0.28 0.27 0.26 0.24"}, "peaks_in_eV_(and_Mb)": {"r²SCAN, whole hole": "534.4 (0.95), 537.6 (1.16)", "r²SCAN, half a hole": "535.2 (0.83), 539.1 (1.37)", "LAK, whole hole": "535.1 (0.95), 537.6 (1.11)"}, "edge_eV": {"r²SCAN, whole hole": 533.06, "r²SCAN, half a hole": 533.08, "LAK, whole hole": 533.04}, "mean_energy_eV": {"r²SCAN, whole hole": 538.87, "r²SCAN, half a hole": 539.45, "LAK, whole hole": 538.85}}, {"O": "atom 130", "neighbours_(and_how_many_O_each_metal_has)": "Ga at 1.84 Å (4 O), Ga at 1.84 Å (4 O), In at 2.26 Å (6 O)", "initial-state_shift_in_r²SCAN_eV": -0.06, "cross-section_in_Mb_at_every_0.5_eV_from_528_eV": {"r²SCAN, whole hole": "0.00 0.00 0.00 0.00 0.00 0.00 0.01 0.03 0.09 0.23 0.51 0.88 1.17 1.26 1.08 0.86 0.84 0.79 0.70 0.64 0.60 0.69 0.89 0.95 0.76 0.60 0.53 0.43 0.36 0.33 0.31 0.29 0.26 0.25 0.24 0.23 0.23 0.26 0.31 0.34 0.32"}, "peaks_in_eV_(and_Mb)": {"r²SCAN, whole hole": "534.4 (1.27), 539.3 (0.96)", "r²SCAN, half a hole": "534.7 (1.10), 539.3 (1.14)", "LAK, whole hole": "534.3 (1.23), 539.3 (0.92)"}, "edge_eV": {"r²SCAN, whole hole": 532.54, "r²SCAN, half a hole": 532.64, "LAK, whole hole": 532.51}, "mean_energy_eV": {"r²SCAN, whole hole": 538.35, "r²SCAN, half a hole": 538.78, "LAK, whole hole": 538.32}}, {"O": "atom 160", "neighbours_(and_how_many_O_each_metal_has)": "Ga at 1.86 Å (4 O), Ga at 1.87 Å (5 O), Ga at 2.09 Å (5 O)", "initial-state_shift_in_r²SCAN_eV": -0.05, "cross-section_in_Mb_at_every_0.5_eV_from_528_eV": {"r²SCAN, whole hole": "0.00 0.00 0.00 0.00 0.00 0.00 0.01 0.03 0.09 0.20 0.38 0.71 1.21 1.42 1.18 0.85 0.71 0.69 0.66 0.62 0.59 0.58 0.72 0.92 0.90 0.77 0.61 0.53 0.47 0.40 0.36 0.39 0.39 0.38 0.38 0.37 0.33 0.29 0.31 0.33 0.36"}, "peaks_in_eV_(and_Mb)": {"r²SCAN, whole hole": "534.4 (1.42), 539.7 (0.94)", "r²SCAN, half a hole": "534.8 (1.26), 539.8 (1.08)", "LAK, whole hole": "534.3 (1.34), 539.8 (0.93), 543.9 (0.41)"}, "edge_eV": {"r²SCAN, whole hole": 532.65, "r²SCAN, half a hole": 532.84, "LAK, whole hole": 532.61}, "mean_energy_eV": {"r²SCAN, whole hole": 538.78, "r²SCAN, half a hole": 539.22, "LAK, whole hole": 538.8}}, {"O": "atom 125", "neighbours_(and_how_many_O_each_metal_has)": "Ga at 1.78 Å (4 O), Ga at 1.85 Å (5 O), Ga at 2.03 Å (5 O)", "initial-state_shift_in_r²SCAN_eV": 0.11, "cross-section_in_Mb_at_every_0.5_eV_from_528_eV": {"r²SCAN, whole hole": "0.00 0.00 0.00 0.00 0.00 0.00 0.01 0.04 0.11 0.20 0.38 0.65 0.82 0.90 1.04 1.03 0.82 0.68 0.74 0.86 0.81 0.75 0.73 0.67 0.67 0.72 0.73 0.64 0.52 0.41 0.34 0.31 0.33 0.38 0.42 0.38 0.36 0.36 0.36 0.36 0.35"}, "peaks_in_eV_(and_Mb)": {"r²SCAN, whole hole": "535.2 (1.07), 537.6 (0.86), 540.8 (0.73), 545.0 (0.42)", "r²SCAN, half a hole": "535.2 (1.05), 537.5 (0.95), 540.9 (0.98), 544.9 (0.49)", "LAK, whole hole": "535.2 (1.06), 537.5 (0.84), 540.9 (0.70), 544.9 (0.43)"}, "edge_eV": {"r²SCAN, whole hole": 532.67, "r²SCAN, half a hole": 532.85, "LAK, whole hole": 532.6}, "mean_energy_eV": {"r²SCAN, whole hole": 539.01, "r²SCAN, half a hole": 539.44, "LAK, whole hole": 538.99}}, {"O": "atom 90", "neighbours_(and_how_many_O_each_metal_has)": "Ga at 1.88 Å (4 O), Ga at 1.91 Å (5 O), Ga at 2.07 Å (5 O)", "initial-state_shift_in_r²SCAN_eV": 0.05, "cross-section_in_Mb_at_every_0.5_eV_from_528_eV": {"r²SCAN, whole hole": "0.00 0.00 0.00 0.00 0.00 0.00 0.01 0.03 0.11 0.30 0.59 0.84 1.22 1.40 1.15 0.84 0.72 0.73 0.73 0.64 0.61 0.68 0.69 0.68 0.73 0.68 0.55 0.48 0.45 0.41 0.37 0.34 0.33 0.37 0.41 0.40 0.32 0.28 0.30 0.31 0.31"}, "peaks_in_eV_(and_Mb)": {"r²SCAN, whole hole": "534.4 (1.40), 540.1 (0.73), 545.1 (0.42)", "r²SCAN, half a hole": "534.9 (1.34), 539.9 (1.01), 544.8 (0.50)", "LAK, whole hole": "534.4 (1.36), 540.1 (0.71), 545.2 (0.41)"}, "edge_eV": {"r²SCAN, whole hole": 532.4, "r²SCAN, half a hole": 532.35, "LAK, whole hole": 532.35}, "mean_energy_eV": {"r²SCAN, whole hole": 538.54, "r²SCAN, half a hole": 538.95, "LAK, whole hole": 538.52}}, {"O": "atom 88", "neighbours_(and_how_many_O_each_metal_has)": "Ga at 1.81 Å (4 O), Ga at 1.84 Å (4 O), Ga at 2.06 Å (6 O)", "initial-state_shift_in_r²SCAN_eV": 0.09, "cross-section_in_Mb_at_every_0.5_eV_from_528_eV": {"r²SCAN, whole hole": "0.00 0.00 0.00 0.00 0.00 0.00 0.01 0.04 0.12 0.21 0.36 0.58 0.76 0.82 0.92 1.15 1.17 0.95 0.79 0.69 0.70 0.75 0.81 0.79 0.70 0.62 0.62 0.62 0.58 0.56 0.52 0.45 0.38 0.37 0.34 0.30 0.28 0.29 0.30 0.28 0.26"}, "peaks_in_eV_(and_Mb)": {"r²SCAN, whole hole": "535.7 (1.21), 539.1 (0.82)", "r²SCAN, half a hole": "535.8 (1.20), 539.3 (1.01)", "LAK, whole hole": "535.7 (1.20), 539.2 (0.78)"}, "edge_eV": {"r²SCAN, whole hole": 532.65, "r²SCAN, half a hole": 532.84, "LAK, whole hole": 532.64}, "mean_energy_eV": {"r²SCAN, whole hole": 538.9, "r²SCAN, half a hole": 539.43, "LAK, whole hole": 538.87}}, {"O": "atom 159", "neighbours_(and_how_many_O_each_metal_has)": "Ga at 1.82 Å (4 O), Ga at 1.96 Å (5 O), In at 2.04 Å (5 O)", "initial-state_shift_in_r²SCAN_eV": -0.38, "cross-section_in_Mb_at_every_0.5_eV_from_528_eV": {"r²SCAN, whole hole": "0.00 0.00 0.00 0.00 0.00 0.01 0.04 0.10 0.21 0.38 0.54 0.58 0.71 0.91 0.95 0.82 0.69 0.65 0.66 0.66 0.67 0.75 0.87 0.97 0.86 0.66 0.55 0.53 0.50 0.43 0.40 0.42 0.41 0.41 0.41 0.39 0.34 0.29 0.30 0.33 0.34"}, "peaks_in_eV_(and_Mb)": {"r²SCAN, whole hole": "534.8 (0.95), 539.5 (0.97)", "r²SCAN, half a hole": "534.9 (0.91), 536.8 (0.77), 539.8 (1.09)", "LAK, whole hole": "534.8 (0.93), 539.5 (0.90)"}, "edge_eV": {"r²SCAN, whole hole": 532.14, "r²SCAN, half a hole": 532.11, "LAK, whole hole": 532.07}, "mean_energy_eV": {"r²SCAN, whole hole": 538.96, "r²SCAN, half a hole": 539.34, "LAK, whole hole": 538.91}}, {"O": "atom 148", "neighbours_(and_how_many_O_each_metal_has)": "Ga at 1.82 Å (4 O), Ga at 1.86 Å (4 O), In at 2.23 Å (6 O)", "initial-state_shift_in_r²SCAN_eV": 0.17, "cross-section_in_Mb_at_every_0.5_eV_from_528_eV": {"r²SCAN, whole hole": "0.00 0.00 0.00 0.00 0.00 0.00 0.00 0.02 0.06 0.17 0.39 0.74 1.07 1.21 1.17 0.84 0.65 0.74 0.87 0.96 0.98 0.84 0.71 0.73 0.72 0.65 0.64 0.58 0.42 0.30 0.24 0.22 0.22 0.23 0.23 0.26 0.32 0.35 0.33 0.33 0.33"}, "peaks_in_eV_(and_Mb)": {"r²SCAN, whole hole": "534.7 (1.23), 537.8 (0.99), 539.7 (0.74)", "r²SCAN, half a hole": "534.8 (1.15), 537.7 (1.20), 540.8 (0.94), 546.1 (0.39)", "LAK, whole hole": "534.7 (1.19), 537.8 (0.91)"}, "edge_eV": {"r²SCAN, whole hole": 532.72, "r²SCAN, half a hole": 532.75, "LAK, whole hole": 532.7}, "mean_energy_eV": {"r²SCAN, whole hole": 538.54, "r²SCAN, half a hole": 538.97, "LAK, whole hole": 538.53}}], "mean_spectrum_of_those_atoms": {"cross-section_in_Mb_at_every_0.5_eV_from_528_eV": {"r²SCAN, whole hole": "0.00 0.00 0.00 0.00 0.00 0.00 0.01 0.04 0.10 0.22 0.42 0.69 0.98 1.11 1.05 0.91 0.79 0.75 0.77 0.78 0.76 0.76 0.80 0.84 0.77 0.67 0.60 0.54 0.47 0.41 0.37 0.34 0.33 0.34 0.35 0.33 0.31 0.30 0.31 0.32 0.31", "r²SCAN, half a hole": "0.00 0.00 0.00 0.00 0.00 0.00 0.02 0.05 0.12 0.21 0.34 0.52 0.74 0.95 1.04 0.99 0.89 0.85 0.87 0.90 0.88 0.89 0.97 1.03 0.99 0.92 0.85 0.76 0.65 0.56 0.48 0.43 0.42 0.43 0.42 0.40 0.37 0.36 0.36 0.35 0.36", "LAK, whole hole": "0.00 0.00 0.00 0.00 0.00 0.00 0.01 0.05 0.11 0.24 0.43 0.69 0.96 1.07 1.03 0.90 0.79 0.73 0.74 0.73 0.72 0.72 0.76 0.79 0.73 0.64 0.58 0.52 0.46 0.41 0.37 0.34 0.33 0.33 0.34 0.33 0.30 0.29 0.30 0.31 0.31"}, "peaks_in_eV_(and_Mb)": {"r²SCAN, whole hole": "534.5 (1.11), 539.4 (0.84)", "r²SCAN, half a hole": "535.0 (1.04), 539.5 (1.03)", "LAK, whole hole": "534.5 (1.07), 539.4 (0.79)"}, "edge_eV": {"r²SCAN, whole hole": 532.58, "r²SCAN, half a hole": 532.67, "LAK, whole hole": 532.54}, "mean_energy_eV": {"r²SCAN, whole hole": 538.75, "r²SCAN, half a hole": 539.2, "LAK, whole hole": 538.72}}, "run_times": ["r²SCAN ground state, with core levels and field gradients, in VASP (180 atoms): 642 s on 16 vCPUs (Intel Xeon).", "r²SCAN single point with a core hole, and its absorption at that density, in VASP, 8 runs (180 atoms): 2,282 to 5,714 s each on 16 vCPUs (AMD EPYC, Intel Xeon).", "r²SCAN single point with half a core hole, and its absorption at that density, in VASP, 8 runs (180 atoms): 1,670 to 3,203 s each on 16 vCPUs (AMD EPYC, Intel Xeon).", "LAK single point with a core hole, and its absorption at that density, in VASP, 8 runs (180 atoms): 1,658 to 3,508 s each on 16 vCPUs (AMD EPYC, Intel Xeon).", "LAK ground state, with core levels and field gradients, in VASP (180 atoms): 1,088 s on 16 vCPUs (AMD EPYC)."]}